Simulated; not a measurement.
{"formula": "TmZrSb", "space_group": "I4/mmm", "property": "Mössbauer parameters", "of": {"nucleus": "121Sb"}, "method": {"name": "r²SCAN", "program": "our DFT code", "known_error": "In our tests its isomer shifts missed 16 measured ones by 0.5 mm/s on average, and its quadrupole couplings missed 83 measured ones of various elements, three of them Sb's, by 10% in the median."}, "notes": ["The parameters are for atoms at rest. Velocities are for the γ ray of 37.13 keV. The coupling is eQVzz, for the ground level's tabulated quadrupole moment Q of −543 mb (Stone, IAEA, INDC(NDS)-0833, 2021).", "The hyperfine field rests on the calculated magnetic order, leaves out its orbital and dipolar parts, and isn't given as a value. At Sb in Pd₂MnSb it was 15% too large (Phys. Rev. C 13, OSTI 7362589).", "The isomer shift is against InSb, from the density at the nucleus by a straight line that is fitted to the measured shifts of 16 sites. In our tests that line put InSb itself at +0.47 mm/s, and not at zero. How well it ranks similar crystals hasn't been tested. Any hyperfine field from the 4f moments of Tm is left out.", "Spin–orbit coupling is left out, which can move the gradients at and beside Sb. In our tests it moved some heavy elements' by next to nothing, and Bi's in Bi₂Se₃ by over half.", "The gradients are those of the magnetic state, whose order, uneven filling of the orbitals or slight distortion can give a site a gradient or an asymmetry that the structure's symmetry forbids.", "The remaining notes are on the crystal's structure and ground state.", "Tm is calculated as trivalent, with its 4f electrons held in the core, so their moment and levels are left out. Its PAW file is pslibrary's, regenerated with an added f projector that was set by agreement with VASP.", "The ground state's values with spin–orbit coupling are our DFT code's without it, plus the changes that VASP finds in r²SCAN, since our DFT code can't add it with our PAW files that hold 4f electrons in the core."], "caution": "The crystal's structure or ground state is in some doubt; see the notes after the results.", "structure": {"cell": {"a": 4.247, "c": 16.414}, "sites": [["Tm", "4e", 0, 0, 0.1758], ["Zr", "4c", 0, 0.5, 0], ["Sb", "4e", 0, 0, 0.3648]], "relaxed_in": "r²SCAN", "starting_structure": "a calculated one from the Materials Project"}, "values": {"sites": {"Sb": {"isomer_shift_mm_per_s": 2.19, "quadrupole_coupling_mm_per_s": -0.78, "Vzz_1e21_V_per_m2": 1.78, "asymmetry": 0, "Vzz_axis": "along c (towards a neighbouring Tm)", "contact_hyperfine_field_T": null}}}, "ground_state": {"method": "r²SCAN", "program": "our DFT code", "energy_above_hull_meV_per_atom": 0, "magnetic_order_without_4f_moments": "ferromagnetic", "kind_of_order_is_decided_in_this_method": false}, "notes_on_the_results": {"notes": ["At Sb the calculation gives a contact hyperfine field of −0.4 T, counted as positive along the crystal's net spin moment.", "By Löwdin's projections, Sb's valence shell holds 1.45 s and 3.82 p electrons, of which the p orbital along the axis of Vzz holds 1.28 electrons, and the two across it 1.27 each on average. These counts move charge from anions to cations, so they compare only between sites with like neighbours, and to about 0.03 electron. In our tests an imbalance of under 0.2 electron followed the gradient poorly. In a few test crystals an s electron was worth about −19 mm/s of shift, and a p electron +1.", "The remaining notes are on the crystal's structure and ground state.", "The magnetic order is undecided, since the lowest states are too close to rank with confidence. DFT often gives a metal weak moments, outside its 4f shells, that the real one lacks, so this one's may not be real."]}, "run_times": {"this_property": ["Our DFT code, r²SCAN single point with electric field gradients, 2 runs (6 atoms, spin-polarised): 31 s (1,600 k-points) and 52 s (2,700 k-points) on 16 vCPUs (AMD EPYC).", "Our DFT code, r²SCAN single point (6 atoms, 576 k-points, spin-polarised): 28 s on 4 vCPUs (AMD EPYC).", "Together these used 24 vCPU-minutes."]}}